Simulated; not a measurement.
{"formula": "NdCuGa3", "space_group": "I4mm", "property": "plasma frequency and Fermi velocity", "method": {"name": "r²SCAN", "program": "Our DFT code and BoltzTraP2 26.3.1", "known_error": "In our tests on 28 metals, its plasma frequencies missed the measured ones by 13% in the median and were mostly too high, most of all in the magnets Fe and FeSn, at 1.7 and 2.6 times the measured."}, "notes": ["BoltzTraP2 interpolated the bands from 210 irreducible k-points. The sums over the Fermi surface are at 300 K, without spin–orbit coupling. The plasma frequency is Drude's, unscreened. All electrons are taken to have one mean free path λ, which isn't calculated. Correlations that make electrons heavier are left out.", "The remaining notes are on the crystal's structure and ground state.", "Nd is calculated as trivalent, with its 4f electrons held in the core, so their moment and levels are left out. Its PAW file is pslibrary's, regenerated with an added f projector that was set by agreement with VASP."], "caution": "The crystal's structure or ground state is in some doubt; see the notes after the results.", "structure": {"cell": {"a": 4.204, "c": 10.386}, "sites": [["Nd", "2a", 0, 0, 0], ["Cu", "2a", 0, 0, 0.3644], ["Ga", "2a", 0, 0, 0.5927], ["Ga", "4b", 0, 0.5, 0.2482]], "relaxed_in": "r²SCAN", "starting_structure": "a measured one from the Crystallography Open Database"}, "values": {"plasma_frequency_eV": 4.96, "rms_fermi_velocity_1e5_m_per_s": 8.01, "resistivity_times_mean_free_path_1e-16_ohm_m2": 17.7, "lowest_plasma_frequency_eV": 4.2, "highest_plasma_frequency_eV": 5.3, "resistivity_times_mean_free_path_along_best_axis_1e-16_ohm_m2": 16.3, "resistivity_times_mean_free_path_along_worst_axis_1e-16_ohm_m2": 21.7}, "ground_state": {"method": "r²SCAN", "program": "our DFT code", "energy_above_hull_meV_per_atom": 0, "magnetic_order_without_4f_moments": "none"}, "notes_on_the_results": {"notes": ["The plasma frequency is 5.30 eV in the ab plane and 4.20 along c, with a root mean square of 4.96. On their own k-mesh, these sums have 0.27 states per eV and atom at the Fermi level.", "The resistivity times λ is 16.3 × 10⁻¹⁶ Ω m² in the ab plane and 21.7 along c, with a harmonic mean of 17.7.", "The remaining notes are on the crystal's structure and ground state.", "Learned potentials relaxed some other structures of this formula and put them higher, and DFT didn't calculate them, so one may still be lower."]}, "run_times": {"this_property": ["Our DFT code, r²SCAN single point with band energies, 3 runs (5 atoms, 512 k-points): from 16 s (bands at 89 k-points) to 22 s (bands at 210 k-points) on 4 vCPUs (AMD EPYC), summing to 59 s.", "BoltzTraP2, band interpolation and Boltzmann transport, 2 runs (5 atoms, 3 bands): 6 s (89 irreducible k-points) and 6 s (210 irreducible k-points) on 4 vCPUs (AMD EPYC).", "Together these used 4.7 vCPU-minutes."]}}